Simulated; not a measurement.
{"material": "amorphous B₁O₁.₀₉N₀.₂₇ on monolayer MoSe₂", "family": "amorphous insulators on monolayer channels", "design": {"channel": "MoSe2", "host": "B", "guest": null, "share": 0.4, "nitrogen": 0.2}, "what": "one periodic stack of amorphous B₁O₁.₀₉N₀.₂₇ and monolayer MoSe₂, with two interfaces", "formula": "Mo12B67H8N19O76Se24", "method": "A stack is periodic, with one perfect trigonal prismatic sheet of 12 formula units between the two faces of a film of the insulator. The film was melted and quenched alone by the learned potential PET-MAD, with every mass set to 25 u, and four hydrogens on each face, which extra anions balance (two H₂O in an oxide). Restraints kept it within 21 Å, the anions apart, and each hydrogen on an anion near its face. That potential, with D3's dispersion, laid the sheet on the film and set the stack's height. Then r²SCAN+rVV10 relaxed its atoms for up to about eight steps at Γ, and r²SCAN at one other k-point lined up the sheet and the film's middle by the potentials at their atoms. The insulator's edges are medians over 6 cells of the glass alone, which PET-MAD quenched and r²SCAN relaxed. They are from PBE0 with 1/ε∞ of exact exchange, in one snapshot of PET-MAD's zero-point and 300 K vibrations. The sheet is cut from the 2H crystal, as r²SCAN+rVV10 relaxes that. Its edges are the free sheet's in HSE06, each moved as spin–orbit coupling moves r²SCAN's. The code is our DFT code, but for the crystal, the spin–orbit shifts and the glass's ε∞, which are VASP's.", "check_against_measurements": {"summary": "This method failed its check, against 20 barriers for holes by photoemission on MoS₂ and WS₂ of one or more layers. A change of insulator was 1.31 eV off (root mean square), where 0.5 was allowed and predicting no change gives 1.28. The values were 1.0 eV off, and the worst, one each of TiO₂ and ZnO, 2.5 eV. Three changes of channel on silica were 0.95 eV off, against 0.57. Six conduction edges by internal photoemission were from 0.4 eV too low to 1.4 eV too high. These figures are from before hydrogen was tethered to the anions in the melt. The channel's gap, which the barrier for electrons subtracts, is unchecked, as are the density, the permittivity and the bonds.", "properties": {}}, "caveats": ["The barriers rest on the dipoles of the film's faces, which the potential and the assumed amount of hydrogen set, and the standard errors leave that out. The potential feels no long-range field, and nothing keeps a film unpolarised. So a stack's barriers are for the film's middle, between faces whose own can differ by 2 eV. An insulator that is grown on a sheet may meet it quite differently, and its screening of the sheet's gap isn't included.", "A stack has a gap if r²SCAN gives it over 0.3 eV at its one k-point. The others are averaged in, and the mean is unsound if they are the majority.", "By our own rule, a cell is partly crystallised if its cations' strongest Bragg peak is over half a perfect crystal's. Glassy ones have 0.15 to 0.4 of it, and some lie between.", "The hybrid's gaps of these glasses can miss those of real films by about 2 eV either way. Silica's is 9.9 eV against a measured 8.9 (Afanas'ev and Stesmans, 2000).", "The quick quench leaves defects in some films, such as molecules of water, or silicon with under four anions."], "this_stack": {"electron_barrier_ev": 2.775, "hole_barrier_ev": 3.795, "r2scan_gap_at_one_k_point_ev": 2.006}, "mean_of_all_stacks": {"electron_barrier_ev": 2.953, "hole_barrier_ev": 3.617, "percent_with_a_gap": 81.25}, "partly_crystallised": false, "strongest_bragg_peak_of_the_cations": 0.122, "closest_pair_across_without_hydrogen": {"atoms": "Se–B", "angstrom": 3.17}, "hydrogens_on_no_anion": 0, "oxygens_with_two_or_more_hydrogens": 0, "quench_ps": 15.0, "structure_from_learned_potential": {"lattice_angstrom": [[11.46, 0.0, 0.0], [-5.73, 9.924, 0.0], [0.0, 0.0, 29.275]], "sites_fractional": [["Mo", 0.1556, 0.6701, 0.0542], ["Se", 0.8221, 0.338, 0.9992], ["Se", 0.821, 0.3365, 0.1117], ["Mo", 0.3213, 0.0027, 0.0537], ["Se", 0.9874, 0.6683, 0.9979], ["Se", 0.9891, 0.6711, 0.1102], ["Mo", 0.1551, 0.1702, 0.054], ["Se", 0.8208, 0.8358, 0.9979], ["Se", 0.8223, 0.8372, 0.1107], ["Mo", 0.3222, 0.5029, 0.0546], ["Se", 0.9884, 0.1717, 0.9983], ["Se", 0.9889, 0.1694, 0.1111], ["Mo", 0.4884, 0.8363, 0.0542], ["Se", 0.1549, 0.5022, 0.9981], ["Se", 0.1562, 0.5045, 0.1113], ["Mo", 0.488, 0.3363, 0.0546], ["Se", 0.1547, 0.0035, 0.9972], ["Se", 0.1546, 0.0031, 0.1095], ["Mo", 0.655, 0.6697, 0.0546], ["Se", 0.3223, 0.3368, 0.9978], ["Se", 0.3209, 0.3358, 0.1109], ["Mo", 0.8221, 0.0033, 0.0544], ["Se", 0.4886, 0.6692, 0.9979], ["Se", 0.4883, 0.6702, 0.1108], ["Mo", 0.6546, 0.1696, 0.0547], ["Se", 0.322, 0.8361, 0.9974], ["Se", 0.3215, 0.8367, 0.1105], ["Mo", 0.8208, 0.5035, 0.0551], ["Se", 0.4892, 0.1705, 0.9978], ["Se", 0.4866, 0.1684, 0.1108], ["Mo", 0.988, 0.8366, 0.0538], ["Se", 0.6549, 0.5028, 0.9982], ["Se", 0.654, 0.5034, 0.1114], ["Mo", 0.9888, 0.3369, 0.0552], ["Se", 0.6558, 0.0039, 0.9978], ["Se", 0.6547, 0.0023, 0.1108], ["O", 0.8297, 0.7751, 0.4223], ["B", 0.9884, 0.7824, 0.8344], ["B", 0.1878, 0.8834, 0.5336], ["O", 0.9834, 0.4395, 0.3687], ["O", 0.4868, 0.6328, 0.5159], ["O", 0.2501, 0.4002, 0.2631], ["B", 0.791, 0.5299, 0.8417], ["B", 0.384, 0.5747, 0.7201], ["B", 0.5964, 0.3977, 0.5389], ["O", 0.9875, 0.1361, 0.4502], ["O", 0.2746, 0.0057, 0.8099], ["O", 0.1716, 0.5731, 0.5506], ["B", 0.0711, 0.2216, 0.5827], ["B", 0.7111, 0.8356, 0.8069], ["B", 0.0716, 0.8403, 0.2159], ["O", 0.8231, 0.1858, 0.4814], ["O", 0.2392, 0.8821, 0.4911], ["O", 0.0895, 0.0822, 0.3884], ["B", 0.3925, 0.5916, 0.4827], ["B", 0.2767, 0.3299, 0.4927], ["O", 0.8237, 0.9799, 0.6481], ["B", 0.1589, 0.1134, 0.3477], ["O", 0.6031, 0.9767, 0.6119], ["O", 0.8171, 0.096, 0.846], ["B", 0.9262, 0.899, 0.7725], ["O", 0.4649, 0.546, 0.7457], ["N", 0.1601, 0.314, 0.4034], ["B", 0.9623, 0.8208, 0.4137], ["B", 0.1606, 0.0149, 0.8043], ["B", 0.1191, 0.4879, 0.3696], ["B", 0.3488, 0.9316, 0.6328], ["O", 0.2478, 0.9552, 0.644], ["O", 0.1721, 0.9878, 0.5467], ["O", 0.0889, 0.7262, 0.2154], ["N", 0.9067, 0.6419, 0.8209], ["N", 0.202, 0.5466, 0.4113], ["O", 0.0362, 0.3823, 0.6872], ["O", 0.7626, 0.2485, 0.3724], ["N", 0.1941, 0.6383, 0.6857], ["O", 0.856, 0.1636, 0.6966], ["O", 0.0164, 0.0604, 0.2265], ["N", 0.7239, 0.4854, 0.5609], ["O", 0.4129, 0.0792, 0.2861], ["B", 0.9464, 0.656, 0.2172], ["B", 0.8312, 0.4526, 0.5577], ["B", 0.4673, 0.4293, 0.7537], ["B", 0.5149, 0.8847, 0.3811], ["O", 0.4011, 0.6903, 0.4544], ["O", 0.9555, 0.9935, 0.739], ["O", 0.8246, 0.3109, 0.8308], ["N", 0.404, 0.8655, 0.6614], ["B", 0.258, 0.4864, 0.8208], ["B", 0.1223, 0.8769, 0.3486], ["O", 0.9373, 0.1583, 0.5947], ["B", 0.868, 0.1352, 0.4481], ["O", 0.3673, 0.3144, 0.7724], ["B", 0.9241, 0.5791, 0.7796], ["O", 0.7866, 0.0797, 0.4105], ["O", 0.8096, 0.9259, 0.3263], ["O", 0.5845, 0.4325, 0.742], ["O", 0.2614, 0.9225, 0.4125], ["B", 0.8043, 0.3549, 0.8737], ["O", 0.0373, 0.571, 0.7719], ["O", 0.9942, 0.6435, 0.6559], ["B", 0.9669, 0.3283, 0.2679], ["O", 0.6599, 0.6226, 0.4721], ["B", 0.7589, 0.6181, 0.5754], ["O", 0.797, 0.2514, 0.9015], ["O", 0.6087, 0.0914, 0.5451], ["B", 0.3075, 0.0505, 0.3051], ["B", 0.7071, 0.1179, 0.3871], ["B", 0.1867, 0.1149, 0.5428], ["O", 0.7874, 0.8129, 0.7774], ["N", 0.2053, 0.2441, 0.3267], ["N", 0.9267, 0.7708, 0.2146], ["O", 0.1494, 0.7711, 0.5611], ["B", 0.5511, 0.9326, 0.6554], ["O", 0.5752, 0.0229, 0.3782], ["O", 0.0784, 0.1941, 0.6957], ["O", 0.5553, 0.2639, 0.5343], ["B", 0.1559, 0.6425, 0.7956], ["O", 0.7962, 0.0077, 0.2169], ["B", 0.1596, 0.4958, 0.6924], ["N", 0.0251, 0.8951, 0.8016], ["O", 0.9128, 0.0227, 0.9032], ["O", 0.7501, 0.8667, 0.8518], ["B", 0.9387, 0.6282, 0.6144], ["B", 0.1056, 0.6949, 0.6824], ["B", 0.1075, 0.4335, 0.5484], ["O", 0.5949, 0.8254, 0.3733], ["B", 0.3395, 0.7382, 0.686], ["B", 0.0791, 0.1742, 0.4155], ["O", 0.8759, 0.2914, 0.303], ["O", 0.0014, 0.8201, 0.3695], ["B", 0.8155, 0.2069, 0.8584], ["O", 0.1352, 0.8128, 0.706], ["N", 0.1897, 0.454, 0.3351], ["O", 0.1665, 0.1382, 0.8031], ["O", 0.5218, 0.4508, 0.5246], ["O", 0.4115, 0.9907, 0.592], ["B", 0.1933, 0.3407, 0.3551], ["B", 0.5121, 0.8744, 0.7977], ["O", 0.9585, 0.2331, 0.2384], ["N", 0.1717, 0.9773, 0.2194], ["B", 0.8809, 0.2906, 0.5118], ["B", 0.691, 0.4695, 0.7694], ["B", 0.2112, 0.4352, 0.4316], ["B", 0.6488, 0.2235, 0.5373], ["B", 0.2778, 0.8426, 0.3809], ["O", 0.2613, 0.4737, 0.7062], ["B", 0.8265, 0.9948, 0.8681], ["N", 0.4304, 0.9177, 0.8031], ["N", 0.0209, 0.8144, 0.8812], ["O", 0.2331, 0.5858, 0.8053], ["O", 0.831, 0.9277, 0.5709], ["B", 0.1735, 0.9316, 0.6831], ["B", 0.5786, 0.5871, 0.5124], ["B", 0.3002, 0.8995, 0.8071], ["O", 0.194, 0.8076, 0.3439], ["O", 0.675, 0.4653, 0.8167], ["N", 0.9587, 0.5526, 0.5775], ["B", 0.0596, 0.071, 0.7102], ["O", 0.8158, 0.5085, 0.7515], ["N", 0.793, 0.3239, 0.5366], ["O", 0.1899, 0.7703, 0.8081], ["O", 0.4258, 0.7047, 0.7076], ["B", 0.7777, 0.039, 0.679], ["O", 0.0171, 0.3692, 0.5138], ["B", 0.1837, 0.8882, 0.4513], ["B", 0.9934, 0.2472, 0.6937], ["O", 0.7969, 0.4665, 0.8822], ["B", 0.8764, 0.329, 0.3474], ["O", 0.1471, 0.0302, 0.696], ["O", 0.1293, 0.1439, 0.5799], ["N", 0.1874, 0.0125, 0.3289], ["O", 0.2492, 0.1992, 0.2481], ["B", 0.2389, 0.2826, 0.2787], ["B", 0.8635, 0.0211, 0.6045], ["O", 0.1986, 0.3587, 0.8032], ["N", 0.244, 0.212, 0.5071], ["O", 0.8671, 0.5207, 0.2204], ["N", 0.3727, 0.7957, 0.388], ["B", 0.7792, 0.8275, 0.5409], ["B", 0.7625, 0.7474, 0.4633], ["O", 0.8569, 0.6831, 0.6069], ["B", 0.709, 0.8782, 0.3506], ["N", 0.2926, 0.4493, 0.4721], ["O", 0.5922, 0.8259, 0.7921], ["O", 0.1409, 0.3603, 0.5765], ["B", 0.5383, 0.0167, 0.5818], ["O", 0.0769, 0.4572, 0.2648], ["O", 0.7002, 0.6863, 0.5542], ["O", 0.8024, 0.8496, 0.4956], ["B", 0.0972, 0.6328, 0.5608], ["B", 0.9238, 0.1022, 0.2287], ["O", 0.0501, 0.853, 0.45], ["B", 0.2466, 0.2725, 0.7936], ["B", 0.3232, 0.6763, 0.4173], ["O", 0.3473, 0.5166, 0.8558], ["B", 0.1442, 0.0824, 0.2309], ["B", 0.1783, 0.4482, 0.2863], ["O", 0.642, 0.9687, 0.6898], ["H", 0.2686, 0.9998, 0.2231], ["H", 0.7331, 0.0391, 0.2207], ["H", 0.8576, 0.7984, 0.2202], ["H", 0.7725, 0.4912, 0.2194], ["H", 0.0852, 0.909, 0.8916], ["H", 0.915, 0.9428, 0.9125], ["H", 0.0133, 0.7438, 0.9034], ["H", 0.3838, 0.6077, 0.8664]]}, "structure_after_r2scan": {"lattice_angstrom": [[11.46, 0.0, 0.0], [-5.73, 9.924, 0.0], [0.0, 0.0, 29.275]], "sites_fractional": [["Mo", 0.0964, 0.7033, 0.0566], ["Se", 0.7622, 0.3706, 0.0004], ["Se", 0.7621, 0.3703, 0.1139], ["Mo", 0.2628, 0.0367, 0.0569], ["Se", 0.9288, 0.7028, 1.0], ["Se", 0.9301, 0.7042, 0.1129], ["Mo", 0.0958, 0.2043, 0.0566], ["Se", 0.7617, 0.8697, 0.0002], ["Se", 0.7629, 0.8699, 0.1136], ["Mo", 0.2622, 0.5366, 0.0567], ["Se", 0.9288, 0.2048, 0.0004], ["Se", 0.9292, 0.2037, 0.1138], ["Mo", 0.4296, 0.8703, 0.0568], ["Se", 0.0953, 0.5362, 0.9999], ["Se", 0.0962, 0.5372, 0.1138], ["Mo", 0.4288, 0.37, 0.0569], ["Se", 0.0969, 0.0375, 0.0002], ["Se", 0.0956, 0.0377, 0.1132], ["Mo", 0.5957, 0.7031, 0.0569], ["Se", 0.2625, 0.3703, 0.9999], ["Se", 0.262, 0.3702, 0.1137], ["Mo", 0.7626, 0.037, 0.0569], ["Se", 0.4293, 0.7034, 0.0001], ["Se", 0.4289, 0.7032, 0.1136], ["Mo", 0.5958, 0.2035, 0.057], ["Se", 0.263, 0.8704, 1.0], ["Se", 0.2625, 0.8697, 0.1136], ["Mo", 0.762, 0.5367, 0.057], ["Se", 0.4294, 0.2035, 0.0002], ["Se", 0.4289, 0.2033, 0.1138], ["Mo", 0.9293, 0.8704, 0.0566], ["Se", 0.5955, 0.5364, 0.0001], ["Se", 0.5954, 0.5366, 0.1138], ["Mo", 0.9289, 0.3707, 0.0571], ["Se", 0.5962, 0.0372, 0.0001], ["Se", 0.5961, 0.0368, 0.1137], ["O", 0.8331, 0.7208, 0.4333], ["B", 0.0199, 0.7815, 0.8309], ["B", 0.2226, 0.9032, 0.5325], ["O", 0.984, 0.4301, 0.3609], ["O", 0.4671, 0.5975, 0.5105], ["O", 0.2054, 0.3381, 0.252], ["B", 0.8134, 0.5392, 0.8339], ["B", 0.4386, 0.5871, 0.7205], ["B", 0.625, 0.4184, 0.556], ["O", 0.9854, 0.1301, 0.4484], ["O", 0.3108, 0.0009, 0.8107], ["O", 0.2006, 0.5897, 0.5441], ["B", 0.1205, 0.2501, 0.5823], ["B", 0.7604, 0.8572, 0.805], ["B", 0.9858, 0.752, 0.2192], ["O", 0.8415, 0.2068, 0.481], ["O", 0.2736, 0.9128, 0.489], ["O", 0.0718, 0.053, 0.3874], ["B", 0.3897, 0.5686, 0.4725], ["B", 0.2742, 0.3144, 0.483], ["O", 0.8671, 0.9945, 0.6441], ["B", 0.1225, 0.0702, 0.3436], ["O", 0.6559, 0.0305, 0.6182], ["O", 0.8693, 0.1389, 0.8457], ["B", 0.9691, 0.9068, 0.77], ["O", 0.5068, 0.5506, 0.7496], ["N", 0.1471, 0.2897, 0.3945], ["B", 0.9641, 0.7789, 0.42], ["B", 0.1998, 0.0139, 0.8036], ["B", 0.1179, 0.4697, 0.3583], ["B", 0.3893, 0.9286, 0.6323], ["O", 0.2851, 0.9473, 0.6428], ["O", 0.2085, 0.0044, 0.5503], ["O", 0.0103, 0.6424, 0.2183], ["N", 0.9345, 0.6447, 0.8137], ["N", 0.2101, 0.5307, 0.3984], ["O", 0.0947, 0.3952, 0.6868], ["O", 0.7652, 0.245, 0.3758], ["N", 0.2517, 0.6509, 0.6876], ["O", 0.9124, 0.1768, 0.6959], ["O", 0.9241, 0.9724, 0.2283], ["N", 0.7592, 0.5106, 0.5707], ["O", 0.362, 0.0339, 0.2754], ["B", 0.8704, 0.5669, 0.2269], ["B", 0.8638, 0.4754, 0.5616], ["B", 0.502, 0.4279, 0.75], ["B", 0.5191, 0.8785, 0.3758], ["O", 0.409, 0.6696, 0.4436], ["O", 0.002, 0.0011, 0.7361], ["O", 0.8982, 0.3639, 0.8351], ["N", 0.4563, 0.8792, 0.6634], ["B", 0.2776, 0.4861, 0.818], ["B", 0.1019, 0.839, 0.349], ["O", 0.9891, 0.1872, 0.5967], ["B", 0.8707, 0.1388, 0.4492], ["O", 0.4025, 0.3111, 0.7675], ["B", 0.9539, 0.59, 0.7713], ["O", 0.7747, 0.0714, 0.4159], ["O", 0.833, 0.9424, 0.3294], ["O", 0.6131, 0.4281, 0.732], ["O", 0.2697, 0.9095, 0.4092], ["B", 0.8348, 0.3849, 0.8734], ["O", 0.0711, 0.5926, 0.761], ["O", 0.044, 0.6344, 0.6592], ["B", 0.9311, 0.2803, 0.2654], ["O", 0.6645, 0.5984, 0.4864], ["B", 0.8031, 0.6456, 0.588], ["O", 0.8061, 0.2703, 0.8991], ["O", 0.6424, 0.1139, 0.5464], ["B", 0.2607, 0.0046, 0.2972], ["B", 0.7042, 0.1123, 0.3889], ["B", 0.2191, 0.128, 0.5424], ["O", 0.8298, 0.8255, 0.7753], ["N", 0.1608, 0.1933, 0.3187], ["N", 0.8428, 0.6763, 0.2265], ["O", 0.1802, 0.7861, 0.5568], ["B", 0.6027, 0.9602, 0.6588], ["O", 0.5761, 0.0165, 0.3754], ["O", 0.1335, 0.2047, 0.6955], ["O", 0.5862, 0.2856, 0.5498], ["B", 0.1831, 0.6417, 0.7888], ["O", 0.7159, 0.9596, 0.2318], ["B", 0.2192, 0.5087, 0.6909], ["N", 0.0646, 0.8971, 0.7988], ["O", 0.9319, 0.0535, 0.9084], ["O", 0.8114, 0.9101, 0.847], ["B", 0.9838, 0.6373, 0.6202], ["B", 0.155, 0.6976, 0.6857], ["B", 0.1402, 0.4506, 0.5455], ["O", 0.6026, 0.8237, 0.3666], ["B", 0.3954, 0.7524, 0.6885], ["B", 0.0678, 0.1537, 0.4114], ["O", 0.8526, 0.2553, 0.3037], ["O", 0.9887, 0.7812, 0.3744], ["B", 0.8619, 0.2457, 0.8596], ["O", 0.1789, 0.8175, 0.7072], ["N", 0.1736, 0.4189, 0.324], ["O", 0.2091, 0.139, 0.8028], ["O", 0.5337, 0.4599, 0.5481], ["O", 0.4433, 0.9769, 0.5895], ["B", 0.1687, 0.3032, 0.3454], ["B", 0.5472, 0.8715, 0.7965], ["O", 0.9162, 0.1754, 0.2395], ["N", 0.0808, 0.8909, 0.2171], ["B", 0.9051, 0.3095, 0.512], ["B", 0.721, 0.4723, 0.7596], ["B", 0.2101, 0.4159, 0.4196], ["B", 0.6809, 0.2475, 0.5433], ["B", 0.277, 0.8254, 0.3772], ["O", 0.3244, 0.4874, 0.7004], ["B", 0.8695, 0.0327, 0.8675], ["N", 0.4626, 0.9121, 0.7998], ["N", 0.0436, 0.8063, 0.8781], ["O", 0.2419, 0.5638, 0.7921], ["O", 0.8827, 0.971, 0.5636], ["B", 0.2168, 0.9329, 0.6829], ["B", 0.5591, 0.5562, 0.5167], ["B", 0.3334, 0.8931, 0.8066], ["O", 0.1808, 0.7777, 0.3439], ["O", 0.7022, 0.4699, 0.8067], ["N", 0.996, 0.5709, 0.5788], ["B", 0.1101, 0.079, 0.7089], ["O", 0.847, 0.5161, 0.7428], ["N", 0.8221, 0.3487, 0.5377], ["O", 0.2238, 0.7629, 0.8095], ["O", 0.4811, 0.7192, 0.7108], ["B", 0.8295, 0.0534, 0.6781], ["O", 0.0413, 0.3766, 0.5144], ["B", 0.2025, 0.8832, 0.4501], ["B", 0.05, 0.2596, 0.6929], ["O", 0.8074, 0.4854, 0.8776], ["B", 0.8697, 0.3136, 0.3457], ["O", 0.1963, 0.0364, 0.6947], ["O", 0.1817, 0.1747, 0.5801], ["N", 0.1493, 0.967, 0.3258], ["O", 0.1634, 0.118, 0.2401], ["B", 0.1783, 0.2159, 0.2693], ["B", 0.9124, 0.0481, 0.6021], ["O", 0.244, 0.3597, 0.8036], ["N", 0.2566, 0.2061, 0.5015], ["O", 0.7991, 0.4317, 0.2333], ["N", 0.3778, 0.7841, 0.3807], ["B", 0.8211, 0.8426, 0.5476], ["B", 0.775, 0.7167, 0.4745], ["O", 0.9046, 0.6955, 0.6195], ["B", 0.7234, 0.8854, 0.3483], ["N", 0.2897, 0.43, 0.4603], ["O", 0.6323, 0.8288, 0.7934], ["O", 0.1859, 0.387, 0.5732], ["B", 0.579, 0.038, 0.5837], ["O", 0.0409, 0.4066, 0.2573], ["O", 0.754, 0.7268, 0.5735], ["O", 0.8287, 0.8302, 0.5012], ["B", 0.1287, 0.6492, 0.5578], ["B", 0.8522, 0.0373, 0.2347], ["O", 0.064, 0.8227, 0.4526], ["B", 0.2874, 0.2725, 0.7921], ["B", 0.3306, 0.6586, 0.4063], ["O", 0.3426, 0.5295, 0.8587], ["B", 0.0537, 0.9966, 0.2283], ["B", 0.147, 0.3993, 0.2758], ["O", 0.6955, 0.9827, 0.6917], ["H", 0.1796, 0.9179, 0.2156], ["H", 0.6697, 0.0099, 0.2349], ["H", 0.7709, 0.7004, 0.2315], ["H", 0.704, 0.3979, 0.2364], ["H", 0.098, 0.8994, 0.8914], ["H", 0.9224, 0.9717, 0.9213], ["H", 0.0241, 0.7326, 0.9007], ["H", 0.3618, 0.6188, 0.8667]]}, "definitions": "The barrier for holes is the channel's valence edge less the insulator's, and that for electrons is the insulator's conduction edge less the channel's. By our own rule, the glass's valence edge passes over one filled level for every 20 anions, which in oxides usually puts it 0.2 to 0.7 eV under the highest, and with nitrogen can put it further. Its conduction edge passes over up to as many empty levels that are spread over fewer than ten atoms.", "run_times": ["r²SCAN and HSE06 on the channel in our DFT code, 2 runs (3 to 12 atoms): 10 to 58 s each on 16 vCPUs (AMD EPYC).", "melt, quench and vibrations of the glass with PET-MAD, 6 runs (137 atoms): 1,628 to 3,449 s each on 4 vCPUs (AMD EPYC, Intel Xeon).", "r²SCAN relaxation of the glass in our DFT code, 6 runs (137 atoms): 357 to 791 s each on 16 vCPUs (AMD EPYC, Intel Xeon).", "levels of the glass in our DFT code, once with HSE06 and twice with dielectric-dependent PBE0, 6 runs (137 atoms): 206 to 301 s each on 16 vCPUs (AMD EPYC).", "melt and quench of the film with PET-MAD, 16 runs (170 atoms): 2,036 to 6,498 s each on 4 vCPUs (AMD EPYC, Intel Xeon).", "relaxation of the sheet on the film with PET-MAD and D3, 16 runs (206 atoms): 356 to 1,137 s each on 4 vCPUs (AMD EPYC, Intel Xeon).", "r²SCAN+rVV10 relaxation of the stack in our DFT code, 16 runs (206 atoms): 74 to 151 s each on 16 vCPUs (AMD EPYC, Intel Xeon)."]}